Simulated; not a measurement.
{"formula": "La2ZnCoO6", "space_group": "R-3", "property": "infrared spectrum", "method": {"name": "r²SCAN+U (U = 2.3 eV on Co), from the harmonic vibrations at Γ and the Born charges, with those charges from Berry phases, and with the electronic permittivity in HSE06", "program": "dft", "known_error": "In our tests of r²SCAN on 200 measured infrared and Raman lines of 41 crystals, half of the frequencies were within 1.6% and nine in ten within 7%, soft ones worst, but no intensity was compared with a measurement; none of those tests was on a magnet."}, "notes": ["In our tests HSE06's electronic permittivity was 5% below the measured one in MnO, and 7 to 25% below PBEsol+U's in four oxides.", "By symmetry, the optical modes are 4Ag + 4Eg, seen in Raman spectra alone; and 5Au + 5Eu, seen in infrared spectra alone.", "Only a few kinds of bond are examined in naming a mode's motion, so it may also stretch others.", "The lines are at their harmonic, transverse frequencies. Stability away from Γ wasn't calculated. Intensities are areas, averaged over directions and for a mole of the formula as it's written. A relative one has the largest as 100, and is null where symmetry forbids the line. Brackets give the direction of the field that is absorbed. Only the main shares of the kinetic energy are given.", "The remaining notes are on the crystal's structure and ground state.", "In our tests on oxides, the gap in r²SCAN with a U missed measured ones by 0.5 eV on average, and was about as often too wide as too narrow.", "r²SCAN+U can choose the wrong magnetic order, or give one to a crystal that really has none."], "caution": "Some of these results are doubtful; see the notes after them.", "values": {"infrared_active_lines": 10, "strongest_line_cm-1": 591, "its_intensity_km_per_mol": 1866, "total_intensity_km_per_mol": 8821, "highest_polar_longitudinal_frequency_cm-1": 681, "lines": [{"frequency_cm-1": 61, "symmetry": "Eg", "relative_intensity": null, "raman_active": true, "kinetic_energy": "O 83%, La 17%"}, {"frequency_cm-1": 122, "symmetry": "Ag", "relative_intensity": null, "raman_active": true, "kinetic_energy": "La 99%"}, {"frequency_cm-1": 133, "symmetry": "Au (∥ c)", "relative_intensity": 41, "raman_active": false, "kinetic_energy": "La 43%, O 36%"}, {"frequency_cm-1": 161, "symmetry": "Eu (⊥ c)", "relative_intensity": 50, "raman_active": false, "kinetic_energy": "La 41%, O 25%, Zn 21%"}, {"frequency_cm-1": 162, "symmetry": "Eg", "relative_intensity": null, "raman_active": true, "kinetic_energy": "La 83%, O 17%"}, {"frequency_cm-1": 218, "symmetry": "Au (∥ c)", "relative_intensity": 30, "raman_active": false, "kinetic_energy": "Zn 75%, O 21%"}, {"frequency_cm-1": 225, "symmetry": "Eu (⊥ c)", "relative_intensity": 61, "raman_active": false, "kinetic_energy": "Zn 52%, O 44%"}, {"frequency_cm-1": 260, "symmetry": "Ag", "relative_intensity": null, "raman_active": true, "kinetic_energy": "O 100%"}, {"frequency_cm-1": 273, "symmetry": "Eu (⊥ c)", "relative_intensity": 29, "raman_active": false, "kinetic_energy": "O 71%"}, {"frequency_cm-1": 370, "symmetry": "Ag", "relative_intensity": null, "raman_active": true, "kinetic_energy": "O 99%"}, {"frequency_cm-1": 382, "symmetry": "Au (∥ c)", "relative_intensity": 19, "raman_active": false, "kinetic_energy": "Co 55%, O 42%"}, {"frequency_cm-1": 404, "symmetry": "Au (∥ c)", "relative_intensity": 0, "raman_active": false, "kinetic_energy": "O 97%"}, {"frequency_cm-1": 418, "symmetry": "Eg", "relative_intensity": null, "raman_active": true, "kinetic_energy": "O 100%"}, {"frequency_cm-1": 435, "symmetry": "Eu (⊥ c)", "relative_intensity": 81, "raman_active": false, "kinetic_energy": "O 56%, Co 43%"}, {"frequency_cm-1": 445, "symmetry": "Eg", "relative_intensity": null, "raman_active": true, "kinetic_energy": "O 100%", "motion": "stretches Co–O"}, {"frequency_cm-1": 548, "symmetry": "Au (∥ c)", "relative_intensity": 62, "raman_active": false, "kinetic_energy": "O 85%, Co 15%", "motion": "stretches Co–O"}, {"frequency_cm-1": 591, "symmetry": "Eu (⊥ c)", "relative_intensity": 100, "raman_active": false, "kinetic_energy": "O 84%, Co 16%", "motion": "stretches Co–O"}, {"frequency_cm-1": 654, "symmetry": "Ag", "relative_intensity": null, "raman_active": true, "kinetic_energy": "O 100%", "motion": "stretches Co–O"}]}, "structure": {"cell": {"a": 5.52, "c": 13.186}, "sites": [["La", "6c", 0, 0, 0.2506], ["Zn", "3a", 0, 0, 0], ["Co", "3b", 0, 0, 0.5], ["O", "18f", 0.0161, 0.449, 0.2478]], "relaxed_in": "r²SCAN+U (U = 2.3 eV on Co)", "starting_structure": "a calculated one from the Materials Project"}, "ground_state": {"method": "r²SCAN+U", "program": "dft", "energy_above_hull_meV_per_atom": 0, "magnetic_order": "antiferromagnetic"}, "notes_on_the_results": {"notes": ["The second strongest line, at 435 cm⁻¹, is 81% as strong as the strongest, so a small error could make them change places.", "The Born charges, as means over directions and each element's atoms, are 4.33 for La, 3.01 for Zn, 3.09 for Co and −2.46 for O. A line's dipole needn't follow from the mean Born charges, since their principal values run from −3.39 to −1.92 for O."]}, "run_times": {"this_property": ["r²SCAN+U finite-difference Γ-point phonons with their ground state (20 atoms, 64 k-points, spin-polarised): 6.5 min on 16 vCPUs (Intel Xeon).", "r²SCAN+U single point with Berry-phase polarisation, 11 runs (20 atoms, 6×6×6 k-mesh, spin-polarised): 20 s to 4.1 min each on 16 vCPUs, summing to 25 min.", "HSE06 single point (20 atoms, 25 k-points, spin-polarised): 2.2 min on 16 vCPUs (Intel Xeon).", "HSE06 DFPT permittivity and Born charges with their ground state (20 atoms, 25 k-points, further k-points of its own for the field's response, spin-polarised): 3.5 min on 32 vCPUs (Intel Xeon).", "Together these used 11 vCPU-hours."]}}